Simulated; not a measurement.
{"formula": "Sr2Pt5Ag5", "space_group": "Pmmm", "property": "orbital make-up of the electronic states", "method": {"name": "r²SCAN, with Löwdin's projections of the states", "program": "our DFT code", "known_error": "In our tests on 61 crystals, our DFT code and VASP agreed within 0.05 eV on a centre and 1 point on a share nine times in ten, but another choice of orbitals often changes a share by 10 to 60% of itself, and typically moves a centre by 0.1 eV, or by 0.3 for an early metal's d and 0.7 for a metal's p."}, "notes": ["Our DFT code projects the states on free atoms' orbitals, made orthogonal by Löwdin's method, and our own script averages over energy, so counts and shares are approximate.", "A shell's centre is the mean energy of the middle 80% of its filled states, over all its element's atoms, and its marks are the means around their 10% and 90% points. Its count includes its share of the bonds, so a formally empty shell has one too.", "Energies are from the Fermi level, and states are counted down to −12 eV. A shell may have gaps between its marks, so its centre is a mean and needn't be a level. Weight in a distant band can pull a mark far out, and the centre too.", "Densities of states are of both spins, and are converged to about 5%, except beside narrow peaks and in dips. Those at the Fermi level are averaged over about 0.1 eV, so beside a steep edge they take in its tail.", "The rest of the states lies in shells that aren't named, such as most elements' outer s, or in no orbital, as between the atoms. Most metals' empty p shells aren't projected on, so their neighbours' counts and shares take in part of that weight.", "The empty d shell of Sr is projected on for the shares, and not for the counts.", "The d shell of Sr is wide enough to take in part of the neighbours' states, so its weight at the Fermi level can be too high.", "These states are calculated without spin–orbit coupling, which would split Pt 5d."], "structure": {"cell": {"a": 4.513, "b": 5.514, "c": 9.555}, "sites": [["Sr", "1a", 0, 0, 0], ["Sr", "1g", 0, 0.5, 0.5], ["Pt", "1d", 0.5, 0, 0.5], ["Pt", "4v", 0.5, 0.2523, 0.2556], ["Ag", "1f", 0.5, 0.5, 0], ["Ag", "2q", 0, 0, 0.3326], ["Ag", "2r", 0, 0.5, 0.1716]], "relaxed_in": "r²SCAN", "starting_structure": "a calculated one from the Alexandria database"}, "values": {"filled_shells": {"Pt 5d": {"electrons_per_atom": 9.2, "centre_eV": -2.66, "lower_mark_eV": -5.2, "upper_mark_eV": -1.0}, "Ag 4d": {"electrons_per_atom": 9.8, "centre_eV": -4.85, "lower_mark_eV": -5.9, "upper_mark_eV": -2.9}}, "states_at_the_fermi_level_per_eV_per_atom": 0.31, "mean_states_per_eV_per_atom_in_ranges_from_the_fermi_level": {"−1.5 to 0 eV": 0.72, "−0.3 to 0 eV": 0.34, "0 to 0.3 eV": 0.33, "0 to 1.5 eV": 0.34}, "shares_at_the_fermi_level_percent": {"Pt 5d": 55, "Sr 4d": 7, "Ag 4d": 6, "the rest": 33}, "states_at_the_fermi_level_per_eV_per_atom_of_its_element": {"Sr 4d": 0.12, "Pt 5d": 0.41, "Ag 4d": 0.042}}, "ground_state": {"method": "r²SCAN", "program": "our DFT code", "energy_above_hull_meV_per_atom": 75, "magnetic_order": "none"}, "notes_on_the_results": {"notes": ["Within 1.5 eV of the Fermi level the density of states, per eV and atom and averaged over about 0.1 eV, is highest (1.18) at the lower end of that range. Within 1.5 eV of the Fermi level it is lowest (0.28) at +0.55 eV."]}, "run_times": {"this_property": ["Our DFT code, r²SCAN single point with density of states, 2 runs (12 atoms, 224 k-points, 1,260-point k-mesh for the density of states): 54 to 79 s each on 16 vCPUs (Intel Xeon).", "Of these, the runs added for the analysis of the shells (methods run: r²SCAN) used 21 vCPU-minutes.", "Of these, the runs added for the analysis of the Fermi level (methods run: r²SCAN) used 14 vCPU-minutes.", "A calculation may also rest on runs that weren't added for it."]}}